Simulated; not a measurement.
{"formula": "CuInMo2O8", "space_group": "C2/c", "property": "refractive index and optical absorption", "method": {"name": "r²SCAN by independent particles, moved to HSE06's gap, without excitons, local fields, phonons or spin–orbit coupling", "program": "dft", "known_error": "In our tests on 54 crystals with direct gaps over 1.2 eV, it missed the refractive index measured below the gap by 3% on average, while Abbe numbers were about a quarter too high, and absorption near the edge was often only half the measured."}, "notes": ["The onsets share the error of HSE06's gap. In our tests on nine compounds of Cu with an early transition metal, HSE06 was usually too wide, by 0.3 eV on average, and in two such oxides of Ag it was within 0.25.", "Coordinates of k are in the reciprocal axes of the conventional cell.", "The remaining notes are on the crystal's structure and ground state.", "r²SCAN puts Cu's and Ag's filled d levels too high, so such a compound's gap is typically 0.8 to 1.5 eV too narrow, and can close."], "caution": "Some of these results are doubtful; see the notes after them.", "values": {"refractive_index_at_long_wavelengths": 2.99, "electronic_permittivity": 8.91, "refractive_index_at_589_nm": 3.23, "refractive_index_at_589_nm_by_polarisation": {"at 30° from c": 2.99, "along b": 3.12, "at 29° from a": 3.6}, "birefringence_at_long_wavelengths": 0.593, "birefringence_at_589_nm": 0.609, "abbe_number": null, "onset_of_direct_absorption_at_1_per_μm_eV": 1.3, "onset_above_band_gap_eV": 0.11, "onset_of_direct_absorption_at_10_per_μm_eV": 1.41, "direct_absorption_at_589_nm_per_μm": 25, "efficiency_of_an_ideal_solar_cell_0.5_μm_thick_by_direct_absorption_percent": 29.5}, "structure": {"cell": {"a": 9.552, "b": 11.612, "c": 4.94, "beta": 91.05}, "sites": [["Cu", "4e", 0, 0.1559, 0.25], ["In", "4e", 0, 0.6571, 0.25], ["Mo", "8f", 0.2398, 0.0915, 0.7515], ["O", "8f", 0.1175, 0.1883, 0.5927], ["O", "8f", 0.1299, 0.3152, 0.1018], ["O", "8f", 0.1456, 0.4489, 0.5556], ["O", "8f", 0.1397, 0.0518, 0.0567]], "relaxed_in": "r²SCAN", "starting_structure": "a measured one from the Crystallography Open Database"}, "ground_state": {"method": "r²SCAN", "program": "dft", "energy_above_hull_meV_per_atom": 0, "magnetic_order": "none"}, "notes_on_the_results": {"notes": ["Every transition is moved up by 0.69 eV, which makes the least direct gap 1.30 eV, as in HSE06. The band gap in HSE06 is 1.20 eV, and without phonons nothing is absorbed between the two.", "The transition across r²SCAN's least direct gap, at a point near k = (0.71, 0, 0.32), is weak: its Kane energy 2|p|²/m is 0.16 eV, as a mean over polarisations. No transition at that point up to 3.0 eV higher has a mean Kane energy of 1 eV.", "The polarisations' onsets lie close together: their spread, from where one reaches 1 per μm to where all do, is 0.06 eV.", "Up to 8 eV, the mean ε₂, smoothed, has peaks of 7.8 at 2.1 eV and 7.1 at 5.7 eV.", "Light of 589 nm lies above the direct gap, so the index there is the real part of a complex one, which we haven't tested and which can change fast with the wavelength. The mean index doesn't rise from 656 nm to 486, where it is 3.30 and 2.63, so it has no Abbe number.", "Sunlight (AM1.5G) offers 40.2 mA/cm² above the band gap of 1.20 eV, of which a film 500 nm thick on a mirror, with no reflection at its front, absorbs 35.7 by direct transitions. With only the radiative loss of a perfect absorber with that gap, a film's efficiency would be 29.5%. That is as uncertain as the absorption near the edge.", "The shift exceeds the gap that it corrects, so the strength of the absorption near the edge is uncertain."]}, "run_times": {"this_property": ["HSE06 single point with band energies (24 atoms, 54 k-points, bands at 4 k-points): 44 s on 16 vCPUs (AMD EPYC).", "r²SCAN single point with independent-particle optics, 2 runs (24 atoms, 120 k-points): 19 s (1 k-point for the optics, 50 empty bands) and 6.8 min (84 empty bands) on 16 vCPUs (AMD EPYC).", "Together these used 2.1 vCPU-hours."]}}